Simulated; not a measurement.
{"formula": "ScRuRhGa", "space_group": "F-43m", "property": "orbital make-up of the electronic states", "method": {"name": "r²SCAN, with Löwdin's projections of the states", "program": "our DFT code", "known_error": "In our tests on 61 crystals, our DFT code and VASP agreed within 0.05 eV on a centre and 1 point on a share nine times in ten, but another choice of orbitals often changes a share by 10 to 60% of itself, and typically moves a centre by 0.1 eV, or by 0.3 for an early metal's d and 0.7 for a metal's p."}, "notes": ["Our DFT code projects the states on free atoms' orbitals, made orthogonal by Löwdin's method, and our own script averages over energy, so counts and shares are approximate.", "A shell's centre is the mean energy of the middle 80% of its filled states, over all its element's atoms, and its marks are the means around their 10% and 90% points. Its count includes its share of the bonds, so a formally empty shell has one too.", "Energies are from the Fermi level, and states are counted down to −12 eV, or −17 for Sc 3d, Ga 4s and Ga 4p. A shell may have gaps between its marks, so its centre is a mean and needn't be a level. Weight in a distant band can pull a mark far out, and the centre too.", "Densities of states are of both spins, and are converged to about 5%, except beside narrow peaks and in dips. Those at the Fermi level are averaged over about 0.1 eV, so beside a steep edge they take in its tail.", "The rest of the states lies in shells that aren't named, such as most elements' outer s, or in no orbital, as between the atoms. Most metals' empty p shells aren't projected on, so their neighbours' counts and shares take in part of that weight.", "The d shell of Sc is wide enough to take in part of the neighbours' states, so its weight in the filled states and at the Fermi level can be too high."], "caution": "The crystal's structure or ground state is in some doubt; see the notes after the results.", "values": {"filled_shells": {"Sc 3d": {"electrons_per_atom": 1.8, "centre_eV": -2.28, "lower_mark_eV": -5.1, "upper_mark_eV": -0.5}, "Ru 4d": {"electrons_per_atom": 7.5, "centre_eV": -1.65, "lower_mark_eV": -3.7, "upper_mark_eV": -0.4}, "Rh 4d": {"electrons_per_atom": 8.4, "centre_eV": -2.37, "lower_mark_eV": -3.9, "upper_mark_eV": -0.8}, "Ga 4s": {"electrons_per_atom": 1.1, "centre_eV": -6.88, "lower_mark_eV": -7.9, "upper_mark_eV": -1.9}, "Ga 4p": {"electrons_per_atom": 2.2, "centre_eV": -3.15, "lower_mark_eV": -4.6, "upper_mark_eV": -0.9}}, "states_at_the_fermi_level_per_eV_per_atom": 0.61, "mean_states_per_eV_per_atom_in_ranges_from_the_fermi_level": {"−1.5 to 0 eV": 1.25, "−0.3 to 0 eV": 0.8, "0 to 0.3 eV": 0.5, "0 to 1.5 eV": 0.22}, "shares_at_the_fermi_level_percent": {"Ru 4d": 37, "Sc 3d": 18, "Ga 4p": 17, "Rh 4d": 15, "Ga 4s": 5, "the rest": 8}, "states_at_the_fermi_level_per_eV_per_atom_of_its_element": {"Sc 3d": 0.44, "Ru 4d": 0.92, "Rh 4d": 0.38, "Ga 4s": 0.12, "Ga 4p": 0.41}}, "structure": {"cell": {"a": 6.186}, "sites": [["Sc", "4a", 0, 0, 0], ["Ru", "4c", 0.25, 0.25, 0.25], ["Rh", "4d", 0.75, 0.75, 0.75], ["Ga", "4b", 0.5, 0.5, 0.5]], "relaxed_in": "r²SCAN", "starting_structure": "a calculated one from the Alexandria database"}, "ground_state": {"method": "r²SCAN", "program": "our DFT code", "energy_above_hull_meV_per_atom": 25, "magnetic_order": "none"}, "notes_on_the_results": {"notes": ["Within 1.5 eV of the Fermi level the density of states, per eV and atom and averaged over about 0.1 eV, is highest (2.19) at −0.95 eV. It stays above half of that from −1.18 to −0.68 eV. Within 1.5 eV of the Fermi level it is lowest (0.055) at +0.90 eV.", "The remaining notes are on the crystal's structure and ground state.", "The crystal lies 25 meV per atom above another structure of this formula, one from Alexandria in space group Pmmm."]}, "run_times": {"this_property": ["Our DFT code, r²SCAN single point with density of states (4 atoms, 10×10×10 k-mesh, 18×18×18 k-mesh for the density of states): 18 s on 4 vCPUs (AMD EPYC)."]}}